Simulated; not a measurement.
{"formula": "Sr3AlAs3", "space_group": "Pnma", "property": "effective masses", "method": {"name": "r²SCAN+rVV10 without spin–orbit coupling or phonons, as the bare bands' conductivity masses, averaged over each edge's carriers at 300 K", "program": "The DFT code and BoltzTraP2 26.3.1", "known_error": "In our tests against HSE06 with spin–orbit coupling, r²SCAN's mean masses were 8% off for the electrons of 12 semiconductors and 13% off for the holes of nine, which were mostly too light."}, "notes": ["A carrier's mass is the harmonic mean over directions.", "The distance to the next band is the least at one k-point, among the states within 0.1 eV of the edge."], "caution": "The crystal's structure or ground state is in some doubt; see the notes after the results.", "values": {"electron_mass_mₑ": 0.37, "electron_masses_by_direction_mₑ": {"along b": 0.17, "along a": 0.76, "along c": 1.4}, "electron_density_of_states_mass_mₑ": 0.57, "effective_density_of_conduction_states_at_300_K_per_cm3": 1.1e+19, "conduction_bottom_at": "Γ", "distance_to_the_next_conduction_band_eV": 0.07, "hole_mass_mₑ": 0.62, "hole_masses_by_direction_mₑ": {"along b": 0.27, "along c": 1.5, "along a": 2.2}, "hole_density_of_states_mass_mₑ": 0.88, "effective_density_of_valence_states_at_300_K_per_cm3": 2.1e+19, "valence_top_at": "Γ", "distance_to_the_next_valence_band_eV": 0.03}, "structure": {"cell": {"a": 12.951, "b": 4.364, "c": 13.847}, "sites": [["Sr", "4c", 0.0761, 0.25, 0.105], ["Sr", "4c", 0.2752, 0.25, 0.292], ["Sr", "4c", 0.3612, 0.25, -0.0018], ["Al", "4c", 0.0593, 0.25, 0.7043], ["As", "4c", 0.0379, 0.25, 0.3454], ["As", "4c", 0.0934, 0.25, 0.8817], ["As", "4c", 0.2348, 0.25, 0.6261]], "relaxed_in": "r²SCAN+rVV10", "starting_structure": "a guess, made by putting other elements into another crystal's structure, and relaxing or resizing it with learned potentials"}, "ground_state": {"method": "r²SCAN+rVV10", "program": "dft", "energy_above_hull_meV_per_atom": 14, "magnetic_order": "none"}, "notes_on_the_results": {"notes": ["The remaining notes are on the crystal's structure and ground state.", "The crystal lies 14 meV per atom above another structure of this formula, a measured one (COD 1540506) in space group Cmce.", "At its size, the gap in r²SCAN+rVV10 is typically 20 to 40% too narrow, by our tests, and can be under half the real one."]}, "run_times": {"this_property": ["r²SCAN+rVV10 single point with band energies, 6 runs (28 atoms, 32 k-points): from 22 s (bands at 24 k-points) to 89 s (bands at 320 k-points) on 16 vCPUs (AMD EPYC), summing to 5.5 min.", "BoltzTraP2, band interpolation and Boltzmann transport (28 atoms, 11 bands, 507 irreducible k-points): 10 s on 4 vCPUs (Intel Xeon).", "Together these used 88 vCPU-minutes."]}}